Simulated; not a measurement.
{"formula": "Pd2AgAu3", "space_group": "Fddd", "property": "electric field gradients and quadrupole couplings", "method": {"name": "r²SCAN", "program": "dft", "known_error": "These runs use's own PAW data, which differ from the ground state's."}, "notes": ["The gradients are for atoms at rest. Vzz is the tensor's principal value of largest size. A coupling is the size of eQVzz/h, for the isotope's tabulated quadrupole moment Q (Stone, IAEA, INDC(NDS)-0833, 2021). A site's number counts its element's sites in the structure's order.", "Spin–orbit coupling is left out, which can move the gradients at and beside Au. In our tests it moved some heavy elements' by next to nothing, and Bi's in Bi₂Se₃ by over half."], "caution": "Some of these results are doubtful; see the notes after them.", "structure": {"origin_choice": 2, "cell": {"a": 5.705, "b": 8.117, "c": 17.122}, "sites": [["Pd", "16g", 0.125, 0.125, 0.4596], ["Ag", "8a", 0.125, 0.125, 0.125], ["Au", "8b", 0.125, 0.125, 0.625], ["Au", "16g", 0.125, 0.125, 0.2925]], "relaxed_in": "r²SCAN", "starting_structure": "a calculated one from the Alexandria database"}, "values": {"sites": {"Pd": {"Vzz_1e21_V_per_m2": null}, "Ag": {"Vzz_1e21_V_per_m2": -0.48, "asymmetry": 0.55}, "Au1": {"Vzz_1e21_V_per_m2": 4.97, "asymmetry": 0.24, "Vzz_axis": "along a (towards a neighbouring Ag)", "isotope": "197Au", "quadrupole_coupling_size_MHz": 65.7, "highest_NQR_line_MHz": 33.2}, "Au2": {"Vzz_1e21_V_per_m2": -4.31, "asymmetry": 0.12, "Vzz_axis": "at 31° to its shortest bond (to Pd)", "isotope": "197Au", "quadrupole_coupling_size_MHz": 57.0, "highest_NQR_line_MHz": 28.6}}}, "ground_state": {"method": "r²SCAN", "program": "dft", "energy_above_hull_meV_per_atom": 0, "magnetic_order": "none"}, "notes_on_the_results": {"notes": ["In 10²¹ V/m², Vzz comes out as −0.39 (asymmetry 0.05) at Pd. That isn't given as a value, since it changes much with the k-points.", "At Au1, a coarser mesh of k-points changes the gradient by 7%.", "At Au2, a coarser mesh of k-points changes the gradient by 6%.", "By Löwdin's projections in the DFT code, Au1's d orbitals hold 9.75 electrons, and dxy + dx²−y² − (dxz + dyz)/2 − dz² is −0.01, with z along the axis of Vzz; Au2's d orbitals hold 9.77 electrons, and dxy + dx²−y² − (dxz + dyz)/2 − dz² is +0.01, with z along the axis of Vzz. These counts move charge from anions to cations, so they compare only between sites with like neighbours, and to about 0.03 electron. A positive imbalance makes Vzz more positive, but uneven p orbitals, which aren't counted, often outweigh it.", "The gradient at Au1 and Au2 is less sure than the known error says. Those of linear gold(I) were 11 to 38% too small, and those of square-planar gold(III) up to 1.9 mm/s off, most of all where the measured one is near zero.", "At Ag, a coarser mesh of k-points may change the gradient by up to a quarter, or by 0.04 × 10²¹ V/m² where it is small."]}, "run_times": {"this_property": ["r²SCAN single point with electric field gradients (12 atoms, 1,008 k-points): 53 s on 4 vCPUs (Intel Xeon).", "r²SCAN single point with electric field gradients on a coarser k-mesh as a check (12 atoms, 432 k-points): 42 s on 4 vCPUs (Intel Xeon).", "r²SCAN single point (12 atoms, 432 k-points): 38 s on 4 vCPUs (AMD EPYC).", "Together these used 8.9 vCPU-minutes."]}}